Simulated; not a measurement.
{"material": "amorphous SiO₂/largely crystalline HfO₂ with an oxide layer of 75% Ta and 25% Lu", "family": "dipole layers between amorphous silica and largely crystalline hafnia", "design": {"dopant": "Lu", "codopant": "Ta", "share": 75}, "added_cations_1e14_per_cm2": {"Lu": 1.81, "Ta": 5.44}, "method": "Learned potentials made this structure. NEP89 quenched the two films, and PET-MAD relaxed them, and then, with every mass set to 25 u, melted the middle of the stack at 5000 K, held it at 3200 K for 4.5 ps, cooled it to 1400 K in 9 ps and then to 100 K, and relaxed it. r²SCAN at 500 eV (PAW, Γ point, dipole correction) then relaxed it for up to 12 steps, towards 0.12 eV/Å. Atoms tagged 0 stayed where the potentials put them, and those tagged 2 moved as one body. The undoped stacks' and crystalline oxides' values were calculated beforehand in the DFT code, with the same PAW files. A threshold shift is the vacuum step of a blank, which is the same stack with a layer of HfO₂, less this stack's.", "check_against_measurements": "This method missed its check: for six elements, differences between mean shifts were 0.32 V off, where 0.25 was allowed and predicting no change gives 0.44. That supports a large change's direction, and not its size. The other quantities are unchecked. No measured shift was compared for Lu.", "limits": "There is no silicon channel, gate metal or fixed charge, and the layer was put at the interface by hand. The potentials have no explicit long-range electrostatics. PET-MAD's energies favour large dipoles more than r²SCAN's do, so it probably exaggerates differences between layers. The slab's free faces can set its gap. The melt's height is fixed by an assumed volume for each oxide, which the added thickness mostly repeats.", "note": "This is one small glass. Its step scatters from glass to glass by 0.6 to 1.2 V, depending on the layer, so only the mean of many is a prediction. A state's shares are as the DFT code divides it among the atoms, and another division would give other shares.", "zero_of_the_shifts": "The blank only adds HfO₂ to HfO₂, which should shift nothing, yet its vacuum step lies 0.26 ± 0.05 V from that of the stack with no layer, for an unknown cause. So the zero of these shifts is unsure by about that much, and those from the blank were mostly more negative than the measured ones.", "threshold_shift_of_all_cells_V": {"mean": 0.035, "standard_error": 0.078, "cells": 127, "mean_from_the_stack_with_no_layer": 0.296}, "r2SCAN": {"vacuum_step_hafnia_less_silica_eV": -1.721, "slab_gap_eV": 4.095, "highest_filled_state_shares": {"Si": 0.0, "O": 0.95, "Hf": 0.02, "Ta": 0.01, "Lu": 0.02}, "lowest_empty_state_shares": {"Si": 0.01, "O": 0.34, "Hf": 0.07, "Ta": 0.58, "Lu": 0.01}, "threshold_shift_V": 0.027, "largest_force_left_eV_per_angstrom": 0.119, "dopants": {"Lu": {"effective_coordination_number": 5.69, "oxygen_bond_angstrom": 2.211, "share_of_its_oxygens_on_Si": 0.2, "share_of_its_oxygens_on_Hf": 0.4}, "Ta": {"effective_coordination_number": 5.04, "oxygen_bond_angstrom": 1.941, "share_of_its_oxygens_on_Si": 0.26, "share_of_its_oxygens_on_Hf": 0.48}}, "Si_O_Si_bridges": 43, "oxygens_on_one_Si": 10, "O_O_bonds": 0}, "structure_from_the_learned_potentials": {"cell_angstrom": [10.5, 10.5, 30.0], "elements": "Si O O O O O Si O O O O O Si Si O Si O O O Si O O O Si O Si Si Si O O Si Si O Si Si Si O O O Si Si O Si O O Si O O O O O Si O Si O O O O Si O Si O Si O O O O O O O O O O O O O O O Hf Hf O O O O O Hf Hf Hf Hf O O O O O O O Hf O Hf Hf O Hf O Hf Hf O O O O O Hf O O O O O O Hf O O O Hf O O Hf Hf O Hf O O Hf O Hf Hf O Hf O O O O O O Hf Hf O O O O O O O Ta Ta Ta O O O O Ta O O O Lu Ta O O Lu O Ta O", "tags": "11011111001111111000010010000111011000100000100000101010101000101110011111122212122121211121221121222221222111211212211212111112221221221112221111111111111111111111111111", "positions_angstrom": [[10.058, 1.656, 11.827], [1.824, 4.62, 13.535], [5.498, 1.942, 7.953], [5.348, 7.738, 12.21], [8.452, 1.403, 11.835], [3.788, 7.664, 10.057], [2.48, 6.825, 9.636], [3.437, 3.58, 19.089], [8.62, 5.064, 6.853], [3.021, 6.167, 8.159], [4.009, 2.846, 12.045], [6.976, 3.463, 10.936], [5.284, 7.426, 10.611], [7.0, 2.128, 11.887], [0.481, 7.188, 13.401], [7.982, 5.536, 13.813], [5.71, 5.857, 10.482], [2.45, 4.68, 5.95], [6.457, 4.384, 8.182], [3.416, 8.642, 6.414], [3.221, 0.674, 7.593], [8.089, 5.615, 9.543], [1.993, 8.897, 7.21], [6.089, 3.212, 7.131], [0.541, 3.669, 15.507], [8.752, 9.887, 7.475], [2.376, 6.126, 6.644], [6.188, 8.374, 7.965], [5.011, 3.895, 6.127], [3.67, 1.416, 9.978], [1.771, 7.278, 12.379], [4.198, 1.326, 11.474], [9.232, 0.253, 6.176], [7.123, 5.089, 10.776], [0.346, 3.973, 13.916], [0.744, 7.982, 7.737], [3.233, 3.182, 7.946], [9.786, 8.64, 7.648], [1.105, 7.594, 9.25], [7.53, 5.58, 7.969], [8.826, 3.444, 6.754], [0.48, 1.343, 7.793], [0.002, 1.269, 6.234], [3.533, 9.895, 5.384], [1.689, 8.736, 11.672], [3.462, 3.5, 6.346], [7.404, 2.807, 6.283], [4.726, 8.61, 7.347], [8.807, 0.345, 8.794], [3.287, 2.171, 5.44], [4.574, 5.396, 13.379], [3.953, 1.818, 8.495], [0.438, 0.384, 12.209], [2.821, 0.724, 5.987], [2.002, 6.211, 11.121], [9.991, 2.781, 5.826], [5.802, 1.071, 11.46], [9.069, 2.975, 8.296], [4.586, 7.033, 13.492], [6.768, 6.92, 7.547], [9.789, 1.638, 8.853], [0.836, 6.633, 6.806], [1.784, 10.068, 12.589], [7.237, 9.408, 7.301], [3.217, 0.335, 12.254], [10.404, 2.006, 10.286], [0.01, 2.821, 12.848], [3.229, 7.18, 5.733], [1.272, 0.677, 5.472], [7.626, 5.592, 12.242], [5.161, 7.618, 14.886], [6.17, 8.384, 9.612], [1.201, 4.498, 17.835], [1.056, 5.322, 20.562], [9.21, 1.863, 20.967], [10.114, 5.405, 24.567], [2.057, 5.411, 24.606], [7.625, 3.662, 22.798], [10.306, 0.138, 20.388], [0.909, 0.155, 24.187], [4.865, 0.103, 15.373], [10.152, 3.654, 22.61], [2.058, 8.904, 24.606], [4.291, 5.082, 16.843], [4.859, 5.417, 24.548], [7.767, 8.744, 19.03], [3.49, 8.909, 23.072], [10.297, 3.629, 20.596], [2.519, 5.54, 19.178], [3.771, 8.822, 20.925], [4.86, 1.916, 24.55], [1.357, 7.229, 18.9], [10.151, 7.156, 22.61], [4.9, 7.161, 22.59], [1.141, 2.211, 20.186], [6.341, 9.086, 20.428], [8.742, 5.412, 23.094], [3.857, 7.147, 18.937], [8.742, 1.912, 23.094], [0.91, 7.157, 24.189], [7.627, 7.164, 22.799], [6.15, 0.165, 24.182], [4.859, 8.914, 24.546], [2.59, 8.864, 19.203], [0.911, 3.656, 24.189], [2.371, 0.157, 22.788], [4.899, 3.66, 22.594], [6.621, 9.33, 17.476], [9.057, 7.136, 18.988], [3.77, 5.463, 20.88], [6.152, 3.663, 24.181], [9.367, 4.117, 18.913], [6.556, 7.072, 18.931], [7.299, 5.414, 24.611], [3.734, 1.865, 20.955], [2.374, 3.66, 22.792], [10.114, 8.913, 24.566], [5.036, 8.9, 16.396], [8.267, 7.088, 14.322], [2.061, 1.906, 24.606], [6.102, 4.314, 18.605], [6.152, 7.164, 24.179], [9.005, 5.426, 21.0], [2.854, 1.808, 17.326], [5.167, 7.144, 20.472], [7.725, 5.452, 19.293], [7.999, 5.075, 17.111], [3.491, 1.909, 23.074], [7.302, 1.916, 24.616], [7.624, 0.166, 22.8], [5.15, 3.705, 20.383], [7.299, 8.916, 24.612], [3.49, 5.412, 23.074], [5.301, 0.305, 20.608], [2.371, 7.159, 22.787], [8.742, 8.915, 23.093], [9.001, 9.014, 20.84], [0.549, 0.756, 16.152], [6.226, 1.991, 20.329], [4.898, 0.162, 22.593], [10.119, 1.906, 24.563], [10.15, 0.153, 22.607], [10.454, 7.174, 20.455], [6.244, 1.556, 15.118], [1.789, 9.717, 14.131], [2.672, 2.359, 14.556], [3.014, 7.335, 13.396], [4.796, 3.35, 15.12], [9.282, 2.476, 16.947], [9.659, 9.042, 15.958], [6.686, 2.453, 13.423], [2.728, 1.661, 19.214], [9.363, 0.529, 16.667], [9.955, 7.498, 14.999], [10.286, 6.182, 16.217], [9.462, 4.848, 13.943], [1.451, 0.143, 18.993], [9.165, 10.381, 18.549], [6.05, 4.413, 16.564], [6.318, 5.366, 20.834], [1.02, 8.931, 20.688], [4.01, 0.169, 19.092], [2.67, 3.651, 16.459], [9.836, 4.303, 17.032], [6.468, 2.601, 16.75], [7.969, 0.632, 15.386], [2.55, 0.361, 15.652], [3.197, 9.142, 17.081], [3.599, 3.75, 13.599], [6.894, 4.95, 14.837]]}, "structure_after_r2SCAN": {"cell_angstrom": [10.5, 10.5, 30.0], "elements": "Si O O O O O Si O O O O O Si Si O Si O O O Si O O O Si O Si Si Si O O Si Si O Si Si Si O O O Si Si O Si O O Si O O O O O Si O Si O O O O Si O Si O Si O O O O O O O O O O O O O O O Hf Hf O O O O O Hf Hf Hf Hf O O O O O O O Hf O Hf Hf O Hf O Hf Hf O O O O O Hf O O O O O O Hf O O O Hf O O Hf Hf O Hf O O Hf O Hf Hf O Hf O O O O O O Hf Hf O O O O O O O Ta Ta Ta O O O O Ta O O O Lu Ta O O Lu O Ta O", "tags": "11011111001111111000010010000111011000100000100000101010101000101110011111122212122121211121221121222221222111211212211212111112221221221112221111111111111111111111111111", "positions_angstrom": [[10.216, 1.795, 11.869], [2.169, 4.775, 13.416], [5.498, 1.942, 7.953], [5.477, 7.947, 12.173], [8.602, 1.604, 12.048], [3.904, 7.673, 10.002], [2.554, 6.88, 9.615], [3.838, 4.004, 18.957], [8.62, 5.064, 6.853], [3.021, 6.167, 8.159], [4.187, 3.016, 11.868], [7.182, 3.594, 10.948], [5.388, 7.509, 10.61], [7.124, 2.27, 11.893], [0.667, 7.38, 13.29], [8.322, 5.784, 13.754], [5.863, 5.95, 10.562], [2.45, 4.68, 5.95], [6.457, 4.384, 8.182], [3.416, 8.642, 6.414], [3.221, 0.674, 7.593], [8.179, 5.67, 9.488], [1.993, 8.897, 7.21], [6.089, 3.212, 7.131], [0.921, 3.976, 15.424], [8.752, 9.887, 7.475], [2.376, 6.126, 6.644], [6.188, 8.374, 7.965], [5.011, 3.895, 6.127], [3.742, 1.369, 9.983], [1.988, 7.444, 12.345], [4.366, 1.447, 11.447], [9.232, 0.253, 6.176], [7.303, 5.216, 10.795], [0.67, 4.179, 13.824], [0.744, 7.982, 7.737], [3.233, 3.182, 7.946], [9.786, 8.64, 7.648], [1.155, 7.628, 9.252], [7.53, 5.58, 7.969], [8.826, 3.444, 6.754], [0.48, 1.343, 7.793], [0.002, 1.269, 6.234], [3.533, 9.895, 5.384], [1.977, 8.921, 11.66], [3.462, 3.5, 6.346], [7.404, 2.807, 6.283], [4.726, 8.61, 7.347], [8.807, 0.345, 8.794], [3.287, 2.171, 5.44], [4.867, 5.615, 13.34], [3.953, 1.818, 8.495], [0.625, 0.532, 12.247], [2.821, 0.724, 5.987], [2.133, 6.331, 11.128], [9.991, 2.781, 5.826], [5.977, 1.197, 11.374], [9.069, 2.975, 8.296], [4.79, 7.243, 13.49], [6.768, 6.92, 7.547], [9.789, 1.638, 8.853], [0.836, 6.633, 6.806], [1.984, 10.224, 12.624], [7.237, 9.408, 7.301], [3.426, 0.515, 12.366], [10.409, 2.028, 10.281], [0.299, 3.006, 12.777], [3.229, 7.18, 5.733], [1.272, 0.677, 5.472], [7.929, 5.774, 12.188], [5.371, 7.88, 14.862], [6.248, 8.452, 9.596], [1.594, 4.972, 17.675], [1.499, 5.76, 20.395], [9.637, 2.329, 20.844], [10.562, 5.877, 24.443], [2.505, 5.883, 24.482], [8.073, 4.135, 22.674], [10.679, 0.587, 20.269], [1.357, 0.628, 24.063], [5.135, 0.36, 15.349], [10.599, 4.127, 22.486], [2.506, 9.377, 24.483], [4.64, 5.521, 16.829], [5.306, 5.889, 24.424], [8.17, 9.189, 18.886], [3.937, 9.382, 22.948], [10.73, 4.096, 20.476], [2.967, 6.003, 18.995], [4.196, 9.296, 20.816], [5.308, 2.388, 24.426], [1.786, 7.676, 18.793], [10.599, 7.629, 22.486], [5.348, 7.634, 22.466], [1.569, 2.696, 20.08], [6.752, 9.552, 20.281], [9.19, 5.885, 22.97], [4.31, 7.656, 18.78], [9.189, 2.385, 22.97], [1.357, 7.63, 24.065], [8.075, 7.637, 22.675], [6.598, 0.637, 24.058], [5.307, 9.386, 24.422], [2.967, 9.33, 19.127], [1.358, 4.129, 24.065], [2.819, 0.629, 22.665], [5.347, 4.132, 22.47], [6.948, 9.733, 17.351], [9.472, 7.588, 18.868], [4.194, 5.942, 20.722], [6.599, 4.136, 24.058], [9.788, 4.576, 18.792], [6.974, 7.509, 18.809], [7.747, 5.887, 24.487], [4.156, 2.323, 20.837], [2.821, 4.132, 22.668], [10.562, 9.385, 24.442], [5.317, 9.17, 16.389], [8.596, 7.344, 14.237], [2.508, 2.378, 24.482], [6.5, 4.754, 18.531], [6.599, 7.637, 24.055], [9.442, 5.888, 20.875], [3.131, 2.193, 17.202], [5.595, 7.612, 20.344], [8.137, 5.9, 19.176], [8.35, 5.464, 17.003], [3.938, 2.382, 22.951], [7.749, 2.388, 24.492], [8.071, 0.638, 22.676], [5.557, 4.154, 20.274], [7.746, 9.388, 24.488], [3.937, 5.884, 22.95], [5.705, 0.768, 20.473], [2.818, 7.632, 22.663], [9.189, 9.388, 22.969], [9.403, 9.477, 20.719], [0.806, 1.131, 15.978], [6.639, 2.45, 20.226], [5.346, 0.635, 22.469], [10.566, 2.379, 24.439], [10.597, 0.625, 22.483], [10.876, 7.602, 20.325], [6.426, 1.878, 15.156], [1.921, 9.846, 14.175], [3.05, 2.564, 14.444], [3.2, 7.464, 13.408], [5.034, 3.706, 15.163], [9.592, 2.886, 16.86], [9.822, 9.431, 15.898], [6.572, 2.659, 13.353], [3.118, 2.111, 19.095], [9.629, 0.938, 16.531], [10.249, 7.918, 14.903], [10.592, 6.588, 16.092], [9.767, 5.027, 13.892], [1.824, 0.595, 18.915], [9.513, 10.834, 18.43], [6.375, 4.774, 16.516], [6.744, 5.827, 20.727], [1.412, 9.37, 20.581], [4.404, 0.623, 18.962], [3.038, 4.04, 16.326], [10.2, 4.695, 16.91], [6.731, 2.956, 16.765], [8.226, 1.097, 15.261], [2.82, 0.647, 15.582], [3.474, 9.536, 17.022], [3.943, 3.929, 13.467], [7.223, 5.182, 14.759]]}, "run_times": ["melt and quench of 2 cells with the learned potential PET-MAD, 64 runs (170 atoms): 3,289 to 6,056 s each on 4 vCPUs (AMD EPYC, Intel Xeon).", "r²SCAN relaxation, 127 runs (170 atoms): 133 to 1,243 s each on 16 vCPUs (AMD EPYC, Intel Xeon).", "HSE06 single point, 4 runs (170 atoms): 658 to 1,104 s each on 16 vCPUs (AMD EPYC, Intel Xeon)."]}